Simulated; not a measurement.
{"formula": "Y2PtSe", "space_group": "R-3m", "property": "plasma frequency and Fermi velocity", "method": {"name": "r²SCAN", "program": "The DFT code and BoltzTraP2 26.3.1", "known_error": "In our tests on 28 metals, its plasma frequencies missed the measured ones by 13% in the median and were mostly too high, most of all in the magnets Fe and FeSn, at 1.7 and 2.6 times the measured."}, "notes": ["BoltzTraP2 interpolated the bands from 1513 irreducible k-points. The sums over the Fermi surface are at 300 K, without spin–orbit coupling. The plasma frequency is Drude's, unscreened. All electrons are taken to have one mean free path λ, which isn't calculated. Correlations that make electrons heavier are left out."], "values": {"plasma_frequency_eV": 3.47, "rms_fermi_velocity_1e5_m_per_s": 3.9, "resistivity_times_mean_free_path_1e-16_ohm_m2": 17.9, "lowest_plasma_frequency_eV": 3.44, "highest_plasma_frequency_eV": 3.49, "resistivity_times_mean_free_path_along_best_axis_1e-16_ohm_m2": 17.8, "resistivity_times_mean_free_path_along_worst_axis_1e-16_ohm_m2": 18.0}, "structure": {"cell": {"a": 4.016, "c": 21.06}, "sites": [["Y", "6c", 0, 0, 0.2563], ["Pt", "3a", 0, 0, 0], ["Se", "3b", 0, 0, 0.5]], "relaxed_in": "r²SCAN", "starting_structure": "a calculated one from the Alexandria database"}, "ground_state": {"method": "r²SCAN", "program": "dft", "energy_above_hull_meV_per_atom": 65, "magnetic_order": "none"}, "notes_on_the_results": {"notes": ["The plasma frequency is 3.49 eV in the ab plane and 3.44 along c, with a root mean square of 3.47. On their own k-mesh, these sums have 0.74 states per eV and atom at the Fermi level.", "The resistivity times λ is 17.8 × 10⁻¹⁶ Ω m² in the ab plane and 18.0 along c, with a harmonic mean of 17.9.", "The remaining notes are on the crystal's structure and ground state.", "Another structure of this formula, one from Alexandria in space group Cmcm, lies 42 meV per atom below the crystal."]}, "run_times": {"this_property": ["r²SCAN single point with band energies, 5 runs (4 atoms, 500 k-points): from 11 s (bands at 98 k-points) to 24 s (bands at 320 k-points) on 4 vCPUs (Intel Xeon), summing to 93 s.", "r²SCAN single point with band energies, 2 runs (4 atoms, 500 k-points): 14 s (bands at 598 k-points) and 21 s (bands at 1,513 k-points) on 16 vCPUs (Intel Xeon).", "BoltzTraP2, band interpolation and Boltzmann transport, 4 runs (4 atoms, 2 bands): from 5 s (98 irreducible k-points) to 14 s (1,513 irreducible k-points) on 4 vCPUs (AMD EPYC), summing to 30 s.", "Together these used 18 vCPU-minutes."]}}